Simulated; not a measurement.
{"formula": "Sr2Co2O5", "space_group": "Pm", "property": "Bader charges", "method": {"name": "r²SCAN+U (U = 2.3 eV on Co), with Bader's analysis of the density", "program": "our DFT code", "known_error": "In our tests on over 100 crystals, our DFT code's and VASP's mean charges of an element differed by 0.01 e in the median, and by about 0.3 e at most, in perchlorates, where our DFT code's match a calculation with all the electrons."}, "notes": ["Sites are numbered by element in the order of the structure's list, and are given only where an element's atoms differ by 0.05 e or more.", "A Bader charge is not an oxidation state: in a salt it's usually smaller, and in an alloy it also counts how the atoms share the space.", "Our own script averages the atoms' charges, and gives any maximum of the density on a bond between two like atoms of a non-metal or metalloid to those atoms.", "Electrons between the atoms, as in an electride, count as an atom's unless the density has a maximum there.", "The remaining notes are on the crystal's structure and ground state.", "r²SCAN+U can choose the wrong magnetic order, or give one to a crystal that really has none.", "With a U, an order of the d orbitals can distort a crystal far more than it really does."], "caution": "The crystal's structure or ground state is in some doubt; see the notes after the results.", "values": {"mean_charges_e": {"Sr": 1.61, "Co": 1.53, "O": -1.26}, "charges_of_unlike_sites_e": {"Co1": 1.55, "Co2": 1.55, "Co3": 1.68, "Co4": 1.55, "Co5": 1.48, "Co6": 1.49, "O1": -1.29, "O2": -1.29, "O3": -1.2, "O4": -1.2, "O5": -1.3, "O6": -1.26, "O7": -1.26, "O8": -1.25, "O9": -1.3, "O10": -1.26, "O11": -1.26, "O12": -1.2}, "mean_basin_volumes_Å3": {"Sr": 15.8, "Co": 9.4, "O": 13.8}}, "structure": {"cell": {"a": 5.369, "b": 16.111, "c": 5.511, "beta": 90.06}, "sites": [["Sr", "2c", 0, 0.1385, 0], ["Sr", "2c", 0.0017, 0.356, 0.9768], ["Sr", "2c", 0.4998, 0.1385, 0.478], ["Sr", "2c", 0.5034, 0.357, 0.4992], ["Co", "1a", 0.464, 0, 0.9261], ["Co", "1a", 0.964, 0, 0.5522], ["Co", "1b", 0.0506, 0.5, 0.4112], ["Co", "1b", 0.5422, 0.5, 0.0399], ["Co", "2c", 0.0018, 0.2427, 0.4885], ["Co", "2c", 0.5019, 0.2437, 0.9897], ["O", "1a", 0.1084, 0, 0.8714], ["O", "1a", 0.6087, 0, 0.6072], ["O", "1b", 0.385, 0.5, 0.358], ["O", "1b", 0.8968, 0.5, 0.1164], ["O", "2c", 0.0133, 0.107, 0.4536], ["O", "2c", 0.2501, 0.255, 0.2384], ["O", "2c", 0.2521, 0.2447, 0.7373], ["O", "2c", 0.4937, 0.3952, 0.9505], ["O", "2c", 0.5124, 0.1072, 0.024], ["O", "2c", 0.7512, 0.2547, 0.2413], ["O", "2c", 0.7528, 0.2442, 0.739], ["O", "2c", 0.9852, 0.4003, 0.5355]], "relaxed_in": "r²SCAN+U (U = 2.3 eV on Co)", "starting_structure": "a calculated one from the Open Quantum Materials Database"}, "ground_state": {"method": "r²SCAN+U", "program": "our DFT code", "energy_above_hull_meV_per_atom": 25, "magnetic_order": "ferrimagnetic", "kind_of_order_is_decided_in_this_method": false}, "notes_on_the_results": {"notes": ["The remaining notes are on the crystal's structure and ground state.", "The crystal's relaxation began in space group Pnma with 36 atoms in the primitive cell, and didn't keep that symmetry.", "Another structure of this formula, one from the Materials Project in space group Pnma, lies 23 meV per atom below the crystal.", "The crystal comes out as a metal with its U, which suits insulators: a U favours moments, and an order of charges or orbitals that would open a gap can be missed."]}, "run_times": {"this_property": ["Our DFT code, r²SCAN+U single point with Bader charges (36 atoms, 196 k-points, spin-polarised): 16 min on 16 vCPUs (Intel Xeon)."]}}